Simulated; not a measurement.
{"formula": "Tl2ReI2Cl4", "space_group": "C2/m", "property": "orbital make-up of the electronic states", "method": {"name": "r²SCAN+rVV10, with Löwdin's projections of the states", "program": "our DFT code", "known_error": "In our tests on 61 crystals, our DFT code and VASP agreed within 0.05 eV on a centre and 1 point on a share nine times in ten, but another choice of orbitals often changes a share by 10 to 60% of itself, and typically moves a centre by 0.1 eV, or by 0.3 for an early metal's d and 0.7 for a metal's p."}, "notes": ["Our DFT code projects the states on free atoms' orbitals, made orthogonal by Löwdin's method, and our own script averages over energy, so counts and shares are approximate.", "A shell's centre is the mean energy of the middle 80% of its filled states, over all its element's atoms, and its marks are the means around their 10% and 90% points. Its count includes its share of the bonds, so a formally empty shell has one too.", "The shares of the highest filled and the lowest empty state are means over any states that are degenerate with them. Those within 0.3 eV can differ, since a flatter band nearby can outweigh that state.", "The rest of the states lies in shells that aren't named, such as most elements' outer s, or in no orbital, as between the atoms. Most metals' empty p shells aren't projected on, so their neighbours' counts and shares take in part of that weight.", "These states are calculated without spin–orbit coupling, which would split I 5p, Re 5d and Tl 6p.", "The remaining notes are on the crystal's structure and ground state.", "Without a U, the gap in r²SCAN+rVV10 of a compound with moments on an open d shell can be several times too narrow.", "With spin–orbit coupling a gap in r²SCAN+rVV10 is usually too narrow, so it needn't be nearer the real one than the gap without.", "The magnetic orders were compared without spin–orbit coupling, which is strong on Re, and can change which is lowest.", "r²SCAN+rVV10 can choose the wrong magnetic order, or give one to a crystal that really has none."], "structure": {"cell": {"a": 12.802, "b": 7.081, "c": 7.187, "beta": 124.34}, "sites": [["Tl", "4i", 0.25, 0, 0.7942], ["Re", "2a", 0, 0, 0], ["I", "4i", 0.2555, 0, 0.3081], ["Cl", "8j", 0.0221, 0.2347, 0.7917]], "relaxed_in": "r²SCAN+rVV10", "starting_structure": "a calculated one from the Alexandria database"}, "values": {"filled_shells": {"Tl 6s": {"electrons_per_atom": 2.0, "centre_eV": -3.99, "lower_mark_eV": -5.4, "upper_mark_eV": -1.2}, "Tl 6p": {"electrons_per_atom": 0.8, "centre_eV": null, "lower_mark_eV": null, "upper_mark_eV": -0.9}, "Re 5d": {"electrons_per_atom": 5.1, "centre_eV": -2.95, "lower_mark_eV": -5.0, "upper_mark_eV": -0.2}, "I 5p": {"electrons_per_atom": 5.1, "centre_eV": -1.86, "lower_mark_eV": -4.3, "upper_mark_eV": -0.7}, "Cl 3p": {"electrons_per_atom": 5.4, "centre_eV": -3.06, "lower_mark_eV": -5.1, "upper_mark_eV": -1.2}}, "shares_within_0.3_eV_of_the_valence_band_top_percent": {"Re 5d": 43, "I 5p": 25, "Cl 3p": 24, "Tl 6s": 5, "Tl 6p": 2, "the rest": 1}, "shares_within_0.3_eV_of_the_conduction_band_bottom_percent": {"Re 5d": 74, "Cl 3p": 12, "I 5p": 6, "Tl 6p": 4, "the rest": 3}, "shares_of_the_highest_filled_state_percent": {"Re 5d": 41, "Cl 3p": 28, "I 5p": 22, "Tl 6s": 7, "the rest": 1}, "shares_of_the_lowest_empty_state_percent": {"Re 5d": 78, "Cl 3p": 11, "Tl 6p": 6, "I 5p": 3, "the rest": 3}}, "ground_state": {"method": "r²SCAN+rVV10", "program": "our DFT code", "energy_above_hull_meV_per_atom": 16, "magnetic_order": "antiferromagnetic"}, "notes_on_the_results": {"notes": ["Part of Tl 6p lies far down, among the s bands, which pull its lower mark down to −14.6 eV, and can pull its centre too, which comes out at −4.83 eV, so neither is given as a value.", "Energies are from the valence-band top, and states are counted down to −12 eV, or −17 for Tl 6s, Tl 6p, I 5p and Cl 3p. A shell may have gaps between its marks, so its centre is a mean and needn't be a level. Weight in a distant band can pull a mark far out, and the centre too."]}, "run_times": {"this_property": ["Our DFT code, r²SCAN+rVV10 single point with density of states (18 atoms, 48 k-points, 384-point k-mesh for the density of states, spin-polarised): 41 s on 16 vCPUs (AMD EPYC)."]}}